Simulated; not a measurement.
{"step": "MoO2Cl2* + Al* → MoO2Cl* + AlCl*", "face": "Mo(110)", "about": "Part of a network of reactions for the thermal atomic layer deposition of Mo on itself. The slab was cut from the crystal at rev-vdW-DF2's lattice (a = 3.149 Å), and is 6.7 Å thick, with its lowest 50% of atoms held. In rev-vdW-DF2's tests of this slab with Cl, CO and an adatom, a finer k-mesh than the energies' moved an energy of adsorption by up to 0.03 eV (1.5%), a wider cell (where the site was the same) by 0.02 eV (0.8%), and more held layers by 0.02 eV (0.9%), where the percentages are of those energies' mean size. ", "method": "Plane-wave PAW DFT in our DFT code. rev-vdW-DF2 made the structures and vibrations, from starts that learned potentials proposed, and r²SCAN+rVV10, optB88-vdW and RPBE are single points on those structures. optB88-vdW is close kin to rev-vdW-DF2, so their agreement shows little, and RPBE has no dispersion, so it binds large fragments too weakly. A star marks what is adsorbed. Each fragment is alone in its cell on a clean face, where a film that grows is crowded and rough. Energies are electronic, with no zero-point energy unless they say so. The slab is Mo64, with its lowest 32 atoms held, in a cell of 1.12 nm² by 22.5 Å, with a dipole correction. Its k-mesh is 2×2 shifted for structures and 3×3 for energies, which are extrapolated from a Gaussian smearing of 0.2 eV. Each energy had a search for lower electronic states. rev-vdW-DF2's also tested for a magnet, and the other methods have spin only where it found one. Wavenumbers are with the slab held still, so by the reduced mass the stretch of a bond to one of its atoms is too low, by up to about half where that atom is much the lighter. Reactants and products are each at their lowest found, and apart, from runs that aren't among those timed here. For a metal complex that any cycle doses, a whole silane, H2, O2, O3 and N2O, that is only among the forms in which it lands from the gas. Atoms count as bonded within 1.22 times the sum of their covalent radii plus 0.1 Å, and hollows of different stacking aren't told apart.", "search": "The learned potential PET-MAD began 18 scans and 40 guesses with the bonds half made, and refined the lowest, which it also tried at 24 other places. Another learned potential climbed from 32 copies of the lowest tops. DFT tried 4 of the lowest paths, and a lower one may exist. Moves between sites and conformers are taken to be faster than the step. One calculator jumped between all these structures, which is the likely cause of any warning on its trajectory's energy.", "known_errors": ["Against 15 barriers of small molecules on Ru, Rh, Ir and NiAl, derived from measurements (three are those of functionals that match molecular beams, one of them RPBE), the mean absolute error was 0.41 eV (46% of the mean size) in rev-vdW-DF2, 0.50 (55%) in r²SCAN+rVV10, 0.35 (39%) in optB88-vdW and 0.16 (18%) in RPBE. On average rev-vdW-DF2 put the 7 from the gas 0.56 eV (77%) too low, the 5 splittings on the surface 0.29 eV (31%) too low and the 3 recombinations 0.28 eV (22%) too high. In rev-vdW-DF2, 29 differences between them of over 0.2 eV (0.87 on average) were 58% off, and 86% had the right sign. So rev-vdW-DF2 missed our pass mark (0.2 eV and 25%, with differences under 50% off and 85% right in sign). RPBE met it. Trends between faces are barely tested. No measured case had a halogen, a precursor or a large ligand, or was on Mo or a silicide.", "In all 26 whole reactions that were checked against tabulated enthalpies (of metal halides, carbonyls and RuO₄), all four methods put the way from the gaseous precursor to the film too far uphill, by a mean 1.6 to 1.9 eV a molecule (47% to 57% of the mean size). Their spread doesn't show this error, and how it's shared among the steps is unknown.", "A random 162 steps were searched again on PET-MAD alone, about three times as hard and from another seed. In rev-vdW-DF2 its top was over 0.1 eV lower (about 14% of a typical barrier) in 24, and that much higher in 11. Only 10 of the lower ones were converged saddles that lead to the products, and those were at most 0.5 eV lower.", "As a test of the program alone, VASP made r²SCAN+rVV10 single points on the same structures for 1099 steps of smaller fragments without spin. Its barriers differed from our DFT code's by a mean 0.004 eV (0.6% of their mean size), and by at most 0.03."], "outcome": "The top is a saddle that was converged on DFT's forces, with a negative curvature along its mode. DFT relaxations from its two sides gave the structures before and after it. Those could stop at 0.05 eV/Å, so either may be a shelf and no true minimum.", "top_above_the_reactants_eV": {"rev-vdW-DF2": 0.76, "r²SCAN+rVV10": 0.9, "optB88-vdW": 0.73, "RPBE": 0.76, "range": "0.17 eV, 22% of their mean size (0.17 eV without RPBE)"}, "reaction_energy_eV": {"rev-vdW-DF2": -0.02, "r²SCAN+rVV10": -0.06, "optB88-vdW": -0.1, "RPBE": -0.55, "range": "0.53 eV, 290% of their mean size (0.08 eV without RPBE)", "signs": "too near zero to tell"}, "rates": {"about": "By transition-state theory, at kT/h over the highest in free energy of the top and the two sides, with no tunnelling, diffusion or count of equivalent paths. Where two fragments meet, a constant is per site, and is to be multiplied by both coverages. The adsorbate's atoms vibrate harmonically on a rigid slab, with imaginary modes and those under 50 cm⁻¹ raised to that, which understates the entropy of what is loosely bound.", "°C": [200, 300, 400], "forward": {"rev-vdW-DF2_zero_point_change_to_the_top_eV": -0.01, "rev-vdW-DF2_prefactor_over_the_top_at_300_°C_per_s": "4.3e+12", "log10_rate_constant_per_s": {"rev-vdW-DF2": [4.7, 6.1, 7.1], "r²SCAN+rVV10": [3.2, 4.8, 6.0], "optB88-vdW": [4.9, 6.3, 7.2], "RPBE": [4.7, 6.1, 7.1], "range": [1.7, 1.5, 1.2], "range_without_RPBE": [1.7, 1.5, 1.2]}}, "backward": {"rev-vdW-DF2_zero_point_change_to_the_top_eV": 0.0, "rev-vdW-DF2_prefactor_over_the_top_at_300_°C_per_s": "6.8e+11", "log10_rate_constant_per_s": {"rev-vdW-DF2": [3.6, 5.0, 6.0], "r²SCAN+rVV10": [1.6, 3.4, 4.7], "optB88-vdW": [3.0, 4.6, 5.6], "RPBE": [-2.1, 0.4, 2.1], "range": [5.7, 4.6, 3.9], "range_without_RPBE": [2.0, 1.6, 1.3]}}}, "in_rev-vdW-DF2": {"apart": {"MoO2Cl2*": "Mo to 4 Mo; Cl to 3 Mo; Cl to 2 Mo; O to 3 Mo; O to 2 Mo", "Al*": "Al to 4 Mo", "AlCl*": "Al to 4 Mo", "MoO2Cl*": "Mo to 4 Mo; Cl to 1 Mo; O to 3 Mo (×2)"}, "along_the_path": {"before": {"eV_against_the_top_on_the_structures_mesh": -0.1, "parting_Mo1–Cl3_Å": 2.52, "forming_Cl3–Al6_Å": 3.59, "bonded": "Mo to 4 Mo; Cl to 3 Mo; Cl to 1 Mo; O to 1 Mo; O to 3 Mo; Al to 4 Mo"}, "top": {"eV_against_the_top_on_the_structures_mesh": 0.0, "parting_Mo1–Cl3_Å": 3.08, "forming_Cl3–Al6_Å": 3.02, "bonded": "Mo to 4 Mo; Cl to 3 Mo; Cl to 2 Mo; O to 1 Mo; O to 3 Mo; Al to 4 Mo"}, "after": {"eV_against_the_top_on_the_structures_mesh": -0.18, "parting_Mo1–Cl3_Å": 4.26, "forming_Cl3–Al6_Å": 2.21, "bonded": "Mo to 4 Mo; Cl to 3 Mo; Cl to 1 Mo; O to 1 Mo; O to 3 Mo; Al to 4 Mo"}}, "at_the_top": {"bonds_to_the_slab_Å": {"Mo1–Mo(s)": [2.39, 2.49, 2.9, 3.29], "Cl2–Mo(s)": [2.57, 2.57, 2.57], "Cl3–Mo(s)": [2.53, 2.7], "O4–Mo(s)": [1.94], "O5–Mo(s)": [2.07, 2.17, 2.2], "Al6–Mo(s)": [2.53, 2.66, 2.86, 3.06]}, "own_bonds_Å": {"Mo1–O4": 1.91, "Mo1–O5": 2.09}, "bader_charge_e": -1.92, "bader_charges_e": {"Mo1": 0.92, "Cl2": -0.59, "Cl3": -0.63, "O4": -0.99, "O5": -1.12, "Al6": 0.49}, "work_function_eV": {"clean": 4.84, "with_it": 4.54}, "d_band_centre_of_the_bonded_atoms_when_clean_eV": -0.21, "largest_move_of_a_slab_atom_Å": 0.36, "wavenumbers_cm-1": "51i 92 100 112 125 133 146 177 184 202 216 224 263 314 386 402 477 591", "structure_Å": "Mo1 0.00 0.00 1.95; Cl2 -2.93 0.95 1.95; Cl3 -1.86 -2.43 2.33; O4 0.18 1.88 2.22; O5 0.97 -1.76 1.39; Al6 -4.40 -4.02 2.00; Mo(s) 0.31 2.40 0.36; Mo(s) 1.34 -0.12 -0.03; Mo(s) -0.55 -2.71 0.18; Mo(s) -1.56 -0.05 0.01; Mo(s) -4.30 -0.04 0.02; Mo(s) -2.48 2.56 0.00; Mo(s) -3.28 -2.61 0.04; Mo(s) 2.24 -2.72 0.05; Mo(s) -5.19 -5.32 -0.02; Mo(s) -6.04 -2.67 0.07; Mo(s) -2.42 -5.26 0.03"}}, "run_times": ["a search for a fragment's poses with the learned potential PET-MAD (69 atoms): 303 s on 16 vCPUs (AMD EPYC).", "a search for a step's saddles with the learned potential PET-MAD (70 atoms): 1,014 s on 16 vCPUs (AMD EPYC).", "rev-vdW-DF2 search for a saddle and its ends in our DFT code, with the learned potential PET-MAD choosing the steps, 2 runs (70 atoms): 436 to 968 s each on 16 vCPUs (AMD EPYC).", "rev-vdW-DF2 relaxation of a slab in our DFT code (64 atoms): 29 s on 16 vCPUs (AMD EPYC).", "rev-vdW-DF2 single point on a slab in our DFT code, with a search for lower electronic states, 3 runs (64 to 70 atoms): 19 to 339 s each on 16 vCPUs (AMD EPYC).", "r²SCAN+rVV10 single point on a slab in our DFT code, with a search for lower electronic states, 2 runs (64 to 70 atoms): 123 to 161 s each on 16 vCPUs (AMD EPYC).", "optB88-vdW single point on a slab in our DFT code, with a search for lower electronic states, 2 runs (64 to 70 atoms): 37 to 44 s each on 16 vCPUs (AMD EPYC).", "RPBE single point on a slab in our DFT code, with a search for lower electronic states, 2 runs (64 to 70 atoms): 32 to 43 s each on 16 vCPUs (AMD EPYC).", "searches for saddles and their ends with a learned potential, and not DFT (70 atoms): 17 s on one shared H100.", "rev-vdW-DF2 force constants of an adsorbate by finite differences in our DFT code (70 atoms): 432 s on 16 vCPUs (AMD EPYC)."]}